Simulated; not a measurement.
{"formula": "RuIrO4", "space_group": "Cmmm", "property": "vacancy", "of": {"defect": "Ir vacancy", "charge": 0}, "method": {"name": "r²SCAN supercell, relaxed in a fixed cell", "program": "dft", "known_error": "In 25 pure metals the vacancy's energy was 0.3 eV from the measured one on average and up to 1.1 eV off; no alloy or metallic compound was checked, and of magnetic compounds only two oxides, whose O vacancies were 0.3 and 0.9 eV too high."}, "notes": ["Those differ slightly, which adds to the error of any difference between the runs, and can by itself fail a check.", "It is in an antiferromagnetic supercell of 96 atoms that repeats every 10.9 Å.", "In the compound the chemical potential of Ir is at most its element's, and wherever it is lower, the vacancy costs less by as much.", "The values leave out spin–orbit coupling.", "The remaining notes are on the crystal's structure and ground state.", "Without a U, r²SCAN can turn an insulating oxide or halide with moments into a metal.", "The magnetic orders were compared without spin–orbit coupling, which is strong on Ru, and can change which is lowest.", "r²SCAN can give a metal moments that are too large, or that the real one lacks, and can choose the wrong order."], "structure": {"cell": {"a": 6.348, "b": 6.344, "c": 3.137}, "sites": [["Ru", "2a", 0, 0, 0], ["Ir", "2c", 0.5, 0, 0.5], ["O", "4h", 0.1919, 0, 0.5], ["O", "4i", 0, 0.307, 0]], "relaxed_in": "r²SCAN", "starting_structure": "a calculated one from the Open Quantum Materials Database"}, "values": {"formation_energy_with_its_atom_put_in_its_element_eV": 4.01, "the_same_with_no_atom_moved_eV": 5.6, "element_as": "fcc Ir (space group Fm-3m)", "change_of_net_moment_muB": 0.0}, "ground_state": {"method": "r²SCAN", "program": "dft", "energy_above_hull_meV_per_atom": 0, "magnetic_order": "antiferromagnetic"}, "notes_on_the_results": {"notes": ["Relaxing moves the nearest atoms: 6 O by 0.13 Å outwards on average.", "A learned potential (PET-OMat) gave DFT its first guess, and found no other low minimum by pushing the atoms around this vacancy."]}, "run_times": {"this_property": ["The learned potential PET-OMat, relaxations of a supercell with a vacancy (95 atoms, 1 defect position): 66 s on 16 vCPUs (AMD EPYC).", "r²SCAN relaxation in a fixed cell (95 atoms, 24 k-points, spin-polarised, 5 steps): 22 min on 16 vCPUs (AMD EPYC).", "r²SCAN single point, 2 runs (12 atoms, spin-polarised): 21 s (192 k-points) and 2.3 min (1,440 k-points) on 4 vCPUs (Intel Xeon 6975P-C).", "r²SCAN single point (95 atoms, 24 k-points, spin-polarised): 7.9 min on 16 vCPUs (AMD EPYC).", "r²SCAN single point (95 atoms, 180 k-points, spin-polarised): 41 min on 32 vCPUs (Intel Xeon).", "r²SCAN relaxation in a fixed cell (96 atoms, 24 k-points, spin-polarised, 5 steps): 2.6 min on 16 vCPUs (AMD EPYC).", "Together these used 31 vCPU-hours.", "Its runs, timed or not, include those on the perfect crystal, but not any shared ones behind its element's energy."]}}